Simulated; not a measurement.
{"formula": "Ba2VN3", "space_group": "Cmce", "property": "point defect", "of": {"defect": "Mo on V's site"}, "method": {"name": "HSE06 supercell at one k-point, with the atoms held where r²SCAN left them after a search in PBEsol, and corrected for its size", "program": "VASP 6.6.1, with our DFT code for the band gap and the permittivities, and pydefect 0.10.1 for the correction"}, "notes": ["Charges from +1 to −1 were calculated, in a supercell of 72 atoms whose images lie 10.6 Å apart. There, at one mean-value k-point, away from Γ, VASP relaxed ten defect structures with PBEsol, and then, with r²SCAN, the best at each charge that the defect held. A relaxation stops, often at its first step in the second functional, once it is predicted to gain under 4 meV more in the first or 8 meV in the second, and that gain is counted. One that runs out of steps may have up to 50 meV left. The size correction (after Kumagai and Oba) uses a static permittivity of 18 to 26 by axis.", "Only the nearest neighbours are listed, so longer bonds may be left out.", "The remaining notes are on the crystal's structure and ground state.", "The gap in r²SCAN is typically 20 to 30% too narrow, by our tests."], "caution": "Some of these results are doubtful; see the notes after them.", "values": {"host_band_gap_eV": 2.4, "stable_charges": [1, 0], "further_charges_may_be_stable": true, "transition_levels": [{"charges": "+1/0", "above_valence_band_eV": null, "below_conduction_band_eV": null}]}, "structure": {"cell": {"a": 5.885, "b": 11.576, "c": 12.998}, "sites": [["Ba", "8f", 0, 0.0558, 0.1456], ["Ba", "8f", 0, 0.1411, 0.5775], ["V", "8f", 0, 0.245, 0.3321], ["N", "8e", 0.25, 0.277, 0.25], ["N", "8f", 0, 0.0961, 0.3658], ["N", "8f", 0, 0.1665, 0.9426]], "relaxed_in": "r²SCAN", "starting_structure": "a calculated one from the Materials Project"}, "ground_state": {"method": "r²SCAN", "program": "our DFT code", "energy_above_hull_meV_per_atom": 0, "magnetic_order": "none"}, "notes_on_the_results": {"notes": ["VASP then ran HSE06 on three of the defect's structures and on the perfect cell, with the atoms held. Those are the states that were stable in r²SCAN or might become so, with any other spin that lay lowest in PBEsol but that neither of the two could hold, and the hybrid hasn't tested any other charge. The valence-band top is the perfect cell's highest level, moved by r²SCAN's step from its k-point to the true top, and the gap of 2.4 eV is HSE06's by our DFT code.", "A carrier is widely spread in the hybrid. In so small a cell its exchange with itself and the size correction then make its level too deep, so that isn't settled.", "As the Fermi level rises through the gap, the defect's charge goes from +1 to 0. (+1/0) isn't settled, and came out 2.08 eV above the valence-band top and 0.32 eV below the conduction-band bottom. No negative state was found to be stable in the gap (though the crossing (0/−1) lies only 0.11 eV inside the conduction band).", "Counting from the valence-band top, the study from r²SCAN's energies, in the same gap, has (+1/0) at 2.28 eV.", "At a charge of +1, it has 4 N at 1.82 to 1.89 Å, where V had 4 N at 1.76 to 1.86 Å. At a charge of 0, with one unpaired electron and 71% of the atoms' spin on five V and one Mo, it has 4 N at 1.83 to 1.90 Å, where V had 4 N at 1.76 to 1.86 Å.", "At a charge of 0 a carrier has a wide orbital, which in so small a cell gains up to 0.10 eV too much by exchange with itself, so it may be bound that much less.", "Where Mo has a partly filled d or f shell, its levels are less sure, since its structures and spins come from semilocal functionals, and a hybrid too can misplace such a shell. At a charge of −1 the extra electrons spread widely from each of the search's usual starting structures that settled in PBEsol, whose conduction band lies too low. So four distorted starting structures were relaxed again at a k-point where that band lies 0.25 eV higher. None gave a settled structure with those electrons localised in the gap. A DX centre isn't ruled out.", "HSE06 often makes so wide a gap too narrow, by a few tenths of an eV or, in the widest, by over 2 eV, so levels may lie further from one edge or both than is given, and one just inside the true gap may be missed.", "The remaining notes are on the crystal's structure and ground state.", "Learned potentials relaxed some other structures of this formula and put them higher, and DFT didn't calculate them, so one may still be lower."], "on_the_method": {"known_error": "Twenty donors' levels were 0.13 eV from measured ones on average, but the eight deeper than 0.1 eV were 0.3 off and the worst 1.2."}}, "run_times": {"this_property": ["Our DFT code, r²SCAN single point (24 atoms, 24 k-points): 13 s on 4 vCPUs (AMD EPYC).", "Our DFT code, HSE06 single point with band energies (24 atoms, 24 k-points, bands at 1 k-point): 3.1 min on 16 vCPUs (AMD EPYC).", "Our DFT code, r²SCAN single point with band energies (24 atoms, 75 k-points, bands at 4 k-points): 8 s on 16 vCPUs (AMD EPYC).", "Our DFT code, r²SCAN DFPT Γ-point phonons, permittivity and Born charges with their ground state (24 atoms, 48 k-points, further k-points of its own for the field's response): 1.9 min on 16 vCPUs (AMD EPYC).", "pydefect, finite-size charge corrections, 13 runs: 2 s each on 4 vCPUs, summing to 26 s.", "Its runs, timed or not, include those on the perfect crystal, and the semilocal search for the defect's structures."]}}